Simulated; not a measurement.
{"material": "amorphous Hf₀.₅In₀.₅O₁.₅N₀.₁₇ on GaN", "family": "amorphous insulators on GaN and silicon carbide", "design": {"channel": "GaN", "host": "Hf", "guest": "In", "share": 0.5, "nitrogen": 0.1}, "what": "one periodic stack of amorphous Hf₀.₅In₀.₅O₁.₅N₀.₁₇ and GaN(0001), with two interfaces", "formula": "Ga120Hf22In22H18N128O74", "method": "Quenched from the melt with the learned potential PET-MAD, and partly relaxed in r²SCAN with the channel's inner planes held. The barriers use this stack's line-up, HSE06 edges for the channel, and dielectric-dependent PBE0 edges for the vibrating glass. The channel is two mirrored halves, whose backs are capped with hydrogen and face each other across a gap.", "check_against_measurements": {"summary": "Barriers for holes were compared with 18 photoemission values from three groups, mostly of simple oxides on GaN. A change of insulator within one group's values was 0.63 eV off, against 1.03 eV for predicting no change, but among the metal oxides alone it was hardly better than predicting no change. Barriers for electrons failed the same check (1.6 eV off, no better than no change), and oxynitrides, the interface's own dipole and the other properties are unchecked.", "properties": {"barrier for holes": {"bar": "missed, with an error in a change of 0.63 eV, where 0.5 was allowed and predicting no change gives 1.03", "least_change_taken_as_resolved": "0.65 eV"}}, "failed": {"barrier for electrons": "an error in a change of 1.63 eV, against a bar of 0.50 and 1.60 for predicting no change"}}, "known_limit": "Against 12 measured cases on GaN and SiC, ten of this method's conduction edges were within about 0.8 eV, as often high as low. MgO's was about 3 eV too low, and that of an oxide of Al and Ti 1.5 eV too high. So a change in the barrier for electrons between insulators was no better than predicting none.", "caveats": ["By our own rule, a cell is partly crystallised if its cations' strongest Bragg peak is over half a perfect crystal's. Glassy ones have 0.15 to 0.4 of it, and some lie between.", "The hybrid's gaps of these glasses can miss those of real films by about 2 eV either way. Silica's is 9.9 eV against a measured 8.9 (Afanas'ev and Stesmans, 2000), and MgO's barriers on GaN are 2.3 eV for holes and 0.1 for electrons, against a measured 1.2 and 2.8 (Supardan and colleagues, 2019)."], "against_photoemission": "This very pair wasn't compared. In the check's HfO₂ on GaN, the barrier for holes is 0.31 eV above the median of 2 series of measurements (whose values span 1.3 eV). Nitrogen moves the valence edge, and this design may miss by another amount.", "quench_ps": 13.8, "partly_crystallised": false, "strongest_bragg_peak_of_the_cations": 0.282, "barriers_ev": {"electrons": -0.293, "holes": 0.744}, "r2scan_gap_at_one_k_point_ev": 1.982, "largest_force_left_ev_angstrom": 0.088, "structure_from_learned_potential": {"lattice_angstrom": [[9.567, 5.524, 0.0], [-9.567, 5.524, 0.0], [0.0, 0.0, 47.356]], "sites_fractional": [["Ga", 0.0008, 0.5026, 0.5923], ["Ga", 0.1663, 0.8338, 0.5925], ["Ga", 0.9942, 0.998, 0.5932], ["Ga", 0.167, 0.3345, 0.5856], ["Ga", 0.3341, 0.6674, 0.5922], ["Ga", 0.336, 0.1679, 0.5938], ["Ga", 0.5001, 0.4992, 0.5927], ["Ga", 0.6677, 0.8355, 0.5937], ["Ga", 0.4975, 0.0001, 0.5917], ["Ga", 0.6622, 0.3317, 0.5919], ["Ga", 0.8325, 0.6639, 0.5929], ["Ga", 0.8329, 0.1681, 0.5927], ["N", 0.167, 0.6676, 0.5789], ["N", 0.3304, 0.0009, 0.5785], ["N", 0.1654, 0.165, 0.5804], ["N", 0.3339, 0.5008, 0.5782], ["N", 0.501, 0.8333, 0.5789], ["N", 0.4975, 0.3321, 0.5781], ["N", 0.6671, 0.6683, 0.58], ["N", 0.832, 0.0012, 0.5786], ["N", 0.6663, 0.1668, 0.5791], ["N", 0.8324, 0.4978, 0.5786], ["N", 0.9986, 0.8338, 0.5794], ["N", 0.0002, 0.3357, 0.5786], ["Ga", 0.1668, 0.667, 0.5377], ["Ga", 0.333, 0.0001, 0.5377], ["Ga", 0.1668, 0.1644, 0.5375], ["Ga", 0.3353, 0.5018, 0.5368], ["Ga", 0.5008, 0.8337, 0.5379], ["Ga", 0.4996, 0.3329, 0.5376], ["Ga", 0.6672, 0.6674, 0.5383], ["Ga", 0.8328, 0.9997, 0.5378], ["Ga", 0.6664, 0.1667, 0.5378], ["Ga", 0.833, 0.4998, 0.5377], ["Ga", 0.9997, 0.833, 0.5381], ["Ga", 0.9983, 0.3337, 0.5369], ["N", 0.0, 0.5, 0.5241], ["N", 0.1667, 0.8333, 0.5241], ["N", 0.0, 0.0, 0.5241], ["N", 0.1667, 0.3333, 0.5241], ["N", 0.3333, 0.6667, 0.5241], ["N", 0.3333, 0.1667, 0.5241], ["N", 0.5, 0.5, 0.5241], ["N", 0.6667, 0.8333, 0.5241], ["N", 0.5, 0.0, 0.5241], ["N", 0.6667, 0.3333, 0.5241], ["N", 0.8333, 0.6667, 0.5241], ["N", 0.8333, 0.1667, 0.5241], ["Ga", 0.0, 0.5, 0.4828], ["Ga", 0.1667, 0.8333, 0.4828], ["Ga", 0.0, 0.0, 0.4828], ["Ga", 0.1667, 0.3333, 0.4828], ["Ga", 0.3333, 0.6667, 0.4828], ["Ga", 0.3333, 0.1667, 0.4828], ["Ga", 0.5, 0.5, 0.4828], ["Ga", 0.6667, 0.8333, 0.4828], ["Ga", 0.5, 0.0, 0.4828], ["Ga", 0.6667, 0.3333, 0.4828], ["Ga", 0.8333, 0.6667, 0.4828], ["Ga", 0.8333, 0.1667, 0.4828], ["N", 0.1667, 0.6667, 0.4693], ["N", 0.3333, 1.0, 0.4693], ["N", 0.1667, 0.1667, 0.4693], ["N", 0.3333, 0.5, 0.4693], ["N", 0.5, 0.8333, 0.4693], ["N", 0.5, 0.3333, 0.4693], ["N", 0.6667, 0.6667, 0.4693], ["N", 0.8333, 1.0, 0.4693], ["N", 0.6667, 0.1667, 0.4693], ["N", 0.8333, 0.5, 0.4693], ["N", 0.0, 0.8333, 0.4693], ["N", 1.0, 0.3333, 0.4693], ["Ga", 0.1667, 0.6667, 0.428], ["Ga", 0.3333, 1.0, 0.428], ["Ga", 0.1667, 0.1667, 0.428], ["Ga", 0.3333, 0.5, 0.428], ["Ga", 0.5, 0.8333, 0.428], ["Ga", 0.5, 0.3333, 0.428], ["Ga", 0.6667, 0.6667, 0.428], ["Ga", 0.8333, 1.0, 0.428], ["Ga", 0.6667, 0.1667, 0.428], ["Ga", 0.8333, 0.5, 0.428], ["Ga", 0.0, 0.8333, 0.428], ["Ga", 1.0, 0.3333, 0.428], ["N", 0.0, 0.5, 0.4144], ["N", 0.1667, 0.8333, 0.4144], ["N", 0.0, 0.0, 0.4144], ["N", 0.1667, 0.3333, 0.4144], ["N", 0.3333, 0.6667, 0.4144], ["N", 0.3333, 0.1667, 0.4144], ["N", 0.5, 0.5, 0.4144], ["N", 0.6667, 0.8333, 0.4144], ["N", 0.5, 0.0, 0.4144], ["N", 0.6667, 0.3333, 0.4144], ["N", 0.8333, 0.6667, 0.4144], ["N", 0.8333, 0.1667, 0.4144], ["Ga", 0.0, 0.5, 0.3731], ["Ga", 0.1667, 0.8333, 0.3731], ["Ga", 0.0, 0.0, 0.3731], ["Ga", 0.1667, 0.3333, 0.3731], ["Ga", 0.3333, 0.6667, 0.3731], ["Ga", 0.3333, 0.1667, 0.3731], ["Ga", 0.5, 0.5, 0.3731], ["Ga", 0.6667, 0.8333, 0.3731], ["Ga", 0.5, 0.0, 0.3731], ["Ga", 0.6667, 0.3333, 0.3731], ["Ga", 0.8333, 0.6667, 0.3731], ["Ga", 0.8333, 0.1667, 0.3731], ["N", 0.1667, 0.6667, 0.3596], ["N", 0.3333, 1.0, 0.3596], ["N", 0.1667, 0.1667, 0.3596], ["N", 0.3333, 0.5, 0.3596], ["N", 0.5, 0.8333, 0.3596], ["N", 0.5, 0.3333, 0.3596], ["N", 0.6667, 0.6667, 0.3596], ["N", 0.8333, 1.0, 0.3596], ["N", 0.6667, 0.1667, 0.3596], ["N", 0.8333, 0.5, 0.3596], ["N", 0.0, 0.8333, 0.3596], ["N", 1.0, 0.3333, 0.3596], ["H", 0.3333, 1.0, 0.3381], ["H", 0.1667, 0.1667, 0.3381], ["H", 0.3333, 0.5, 0.3381], ["H", 0.5, 0.8333, 0.3381], ["H", 0.6667, 0.6667, 0.3381], ["H", 0.6667, 0.1667, 0.3381], ["H", 0.8333, 0.5, 0.3381], ["H", 0.0, 0.8333, 0.3381], ["H", 1.0, 0.3333, 0.3381], ["Ga", 0.9973, 0.4936, 0.997], ["Ga", 0.1577, 0.8245, 0.001], ["Ga", 0.9975, 0.9969, 0.9996], ["Ga", 0.1635, 0.33, 0.9994], ["Ga", 0.3259, 0.6652, 0.9998], ["Ga", 0.3269, 0.1573, 0.9988], ["Ga", 0.4942, 0.4932, 0.001], ["Ga", 0.6644, 0.8298, 0.0], ["Ga", 0.4969, 0.9942, 0.0011], ["Ga", 0.6626, 0.3253, 0.0011], ["Ga", 0.8273, 0.6598, 0.0017], ["Ga", 0.8283, 0.1612, 0.9988], ["N", 0.1587, 0.6603, 0.0137], ["N", 0.3275, 0.9928, 0.0135], ["N", 0.1642, 0.163, 0.0131], ["N", 0.3291, 0.4972, 0.013], ["N", 0.4978, 0.8293, 0.0139], ["N", 0.4934, 0.3253, 0.013], ["N", 0.661, 0.6609, 0.014], ["N", 0.8312, 0.9959, 0.0133], ["N", 0.6625, 0.1608, 0.0143], ["N", 0.83, 0.4938, 0.0131], ["N", 0.9934, 0.8288, 0.0138], ["N", 0.9965, 0.3276, 0.013], ["Ga", 0.1653, 0.6653, 0.0546], ["Ga", 0.3327, 0.9994, 0.0547], ["Ga", 0.1666, 0.1665, 0.0544], ["Ga", 0.3325, 0.4997, 0.0545], ["Ga", 0.4999, 0.8328, 0.0548], ["Ga", 0.4989, 0.332, 0.0546], ["Ga", 0.666, 0.6663, 0.055], ["Ga", 0.8333, 1.0, 0.0544], ["Ga", 0.6667, 0.1658, 0.055], ["Ga", 0.834, 0.4991, 0.0545], ["Ga", 0.9994, 0.8333, 0.055], ["Ga", 0.9995, 0.3329, 0.054], ["N", 0.0, 0.5, 0.0684], ["N", 0.1667, 0.8333, 0.0684], ["N", 0.0, 0.0, 0.0684], ["N", 0.1667, 0.3333, 0.0684], ["N", 0.3333, 0.6667, 0.0684], ["N", 0.3333, 0.1667, 0.0684], ["N", 0.5, 0.5, 0.0684], ["N", 0.6667, 0.8333, 0.0684], ["N", 0.5, 0.0, 0.0684], ["N", 0.6667, 0.3333, 0.0684], ["N", 0.8333, 0.6667, 0.0684], ["N", 0.8333, 0.1667, 0.0684], ["Ga", 0.0, 0.5, 0.1097], ["Ga", 0.1667, 0.8333, 0.1097], ["Ga", 0.0, 0.0, 0.1097], ["Ga", 0.1667, 0.3333, 0.1097], ["Ga", 0.3333, 0.6667, 0.1097], ["Ga", 0.3333, 0.1667, 0.1097], ["Ga", 0.5, 0.5, 0.1097], ["Ga", 0.6667, 0.8333, 0.1097], ["Ga", 0.5, 0.0, 0.1097], ["Ga", 0.6667, 0.3333, 0.1097], ["Ga", 0.8333, 0.6667, 0.1097], ["Ga", 0.8333, 0.1667, 0.1097], ["N", 0.1667, 0.6667, 0.1232], ["N", 0.3333, 1.0, 0.1232], ["N", 0.1667, 0.1667, 0.1232], ["N", 0.3333, 0.5, 0.1232], ["N", 0.5, 0.8333, 0.1232], ["N", 0.5, 0.3333, 0.1232], ["N", 0.6667, 0.6667, 0.1232], ["N", 0.8333, 1.0, 0.1232], ["N", 0.6667, 0.1667, 0.1232], ["N", 0.8333, 0.5, 0.1232], ["N", 0.0, 0.8333, 0.1232], ["N", 1.0, 0.3333, 0.1232], ["Ga", 0.1667, 0.6667, 0.1645], ["Ga", 0.3333, 1.0, 0.1645], ["Ga", 0.1667, 0.1667, 0.1645], ["Ga", 0.3333, 0.5, 0.1645], ["Ga", 0.5, 0.8333, 0.1645], ["Ga", 0.5, 0.3333, 0.1645], ["Ga", 0.6667, 0.6667, 0.1645], ["Ga", 0.8333, 1.0, 0.1645], ["Ga", 0.6667, 0.1667, 0.1645], ["Ga", 0.8333, 0.5, 0.1645], ["Ga", 0.0, 0.8333, 0.1645], ["Ga", 1.0, 0.3333, 0.1645], ["N", 0.0, 0.5, 0.178], ["N", 0.1667, 0.8333, 0.178], ["N", 0.0, 0.0, 0.178], ["N", 0.1667, 0.3333, 0.178], ["N", 0.3333, 0.6667, 0.178], ["N", 0.3333, 0.1667, 0.178], ["N", 0.5, 0.5, 0.178], ["N", 0.6667, 0.8333, 0.178], ["N", 0.5, 0.0, 0.178], ["N", 0.6667, 0.3333, 0.178], ["N", 0.8333, 0.6667, 0.178], ["N", 0.8333, 0.1667, 0.178], ["Ga", 0.0, 0.5, 0.2194], ["Ga", 0.1667, 0.8333, 0.2194], ["Ga", 0.0, 0.0, 0.2194], ["Ga", 0.1667, 0.3333, 0.2194], ["Ga", 0.3333, 0.6667, 0.2194], ["Ga", 0.3333, 0.1667, 0.2194], ["Ga", 0.5, 0.5, 0.2194], ["Ga", 0.6667, 0.8333, 0.2194], ["Ga", 0.5, 0.0, 0.2194], ["Ga", 0.6667, 0.3333, 0.2194], ["Ga", 0.8333, 0.6667, 0.2194], ["Ga", 0.8333, 0.1667, 0.2194], ["N", 0.1667, 0.6667, 0.2329], ["N", 0.3333, 1.0, 0.2329], ["N", 0.1667, 0.1667, 0.2329], ["N", 0.3333, 0.5, 0.2329], ["N", 0.5, 0.8333, 0.2329], ["N", 0.5, 0.3333, 0.2329], ["N", 0.6667, 0.6667, 0.2329], ["N", 0.8333, 1.0, 0.2329], ["N", 0.6667, 0.1667, 0.2329], ["N", 0.8333, 0.5, 0.2329], ["N", 0.0, 0.8333, 0.2329], ["N", 1.0, 0.3333, 0.2329], ["H", 0.3333, 1.0, 0.2544], ["H", 0.1667, 0.1667, 0.2544], ["H", 0.3333, 0.5, 0.2544], ["H", 0.5, 0.8333, 0.2544], ["H", 0.6667, 0.6667, 0.2544], ["H", 0.6667, 0.1667, 0.2544], ["H", 0.8333, 0.5, 0.2544], ["H", 0.0, 0.8333, 0.2544], ["H", 1.0, 0.3333, 0.2544], ["O", 0.2286, 0.5923, 0.8108], ["In", 0.6423, 0.3304, 0.8322], ["O", 0.6158, 0.2887, 0.7895], ["N", 0.0051, 0.16, 0.9118], ["O", 0.2989, 0.1241, 0.9595], ["Hf", 0.8083, 0.7097, 0.8271], ["O", 0.295, 0.8155, 0.9067], ["Hf", 0.65, 0.1598, 0.9355], ["N", 0.3375, 0.8281, 0.6778], ["O", 0.1397, 0.8275, 0.9616], ["Hf", 0.7642, 0.2479, 0.7711], ["O", 0.4525, 0.3132, 0.8485], ["O", 0.4653, 0.82, 0.8468], ["N", 0.3346, 0.9783, 0.8006], ["Hf", 0.8769, 0.0769, 0.81], ["Hf", 0.1964, 0.2276, 0.7662], ["In", 0.4839, 0.835, 0.891], ["N", 0.8047, 0.1518, 0.9595], ["O", 0.0088, 0.7612, 0.806], ["Hf", 0.2731, 0.5568, 0.7706], ["O", 0.251, 0.9044, 0.7348], ["N", 0.7099, 0.0937, 0.8002], ["In", 0.5926, 0.4213, 0.7616], ["In", 0.0321, 0.4616, 0.8289], ["O", 0.1495, 0.1101, 0.8028], ["O", 0.1609, 0.5389, 0.6946], ["Hf", 0.7612, 0.1576, 0.8743], ["In", 0.4933, 0.486, 0.8797], ["Hf", 0.9686, 0.8111, 0.938], ["O", 0.9793, 0.8383, 0.8552], ["In", 0.0767, 0.9062, 0.7181], ["O", 0.1669, 0.3195, 0.9598], ["In", 0.9516, 0.6182, 0.772], ["O", 0.1734, 0.1125, 0.8563], ["Hf", 0.7856, 0.6219, 0.7098], ["O", 0.337, 0.6594, 0.6306], ["O", 0.3672, 0.3697, 0.685], ["O", 0.6562, 0.3436, 0.6306], ["O", 0.6628, 0.0074, 0.68], ["O", 0.1181, 0.5928, 0.7515], ["O", 0.9499, 0.6096, 0.6865], ["O", 0.8467, 0.2367, 0.7313], ["O", 0.9737, 0.1786, 0.7728], ["O", 0.867, 0.8077, 0.6904], ["O", 0.6063, 0.6471, 0.8431], ["O", 0.4788, 0.6804, 0.7883], ["In", 0.6721, 0.7426, 0.7665], ["In", 0.6582, 0.48, 0.9424], ["Hf", 0.8508, 0.4889, 0.8841], ["O", 0.6643, 0.4802, 0.8995], ["In", 0.4996, 0.837, 0.6532], ["O", 0.9452, 0.1121, 0.6905], ["In", 0.475, 0.6558, 0.9451], ["O", 0.3478, 0.1661, 0.6329], ["Hf", 0.9073, 0.0865, 0.7315], ["O", 0.773, 0.5318, 0.8477], ["O", 0.5891, 0.1414, 0.7415], ["O", 0.4721, 0.9869, 0.6297], ["O", 0.4931, 0.1628, 0.6806], ["O", 0.0556, 0.5983, 0.8639], ["O", 0.6632, 0.8189, 0.961], ["O", 0.1516, 0.9575, 0.9117], ["Hf", 0.1604, 0.9478, 0.822], ["In", 0.98, 0.3218, 0.9369], ["O", 0.8392, 0.0476, 0.8538], ["O", 0.8595, 0.1805, 0.6305], ["In", 0.396, 0.5025, 0.7155], ["O", 0.8214, 0.6556, 0.9618], ["O", 0.8106, 0.3247, 0.6822], ["O", 0.9623, 0.668, 0.9081], ["O", 0.6486, 0.3121, 0.9616], ["Hf", 0.3347, 0.0012, 0.658], ["O", 0.0001, 0.5044, 0.6317], ["In", 0.9692, 0.4493, 0.7145], ["O", 0.0847, 0.0742, 0.7381], ["In", 0.3665, 0.145, 0.8786], ["O", 0.675, 0.8607, 0.633], ["N", 0.6009, 0.5752, 0.7341], ["O", 0.8076, 0.8717, 0.804], ["In", 0.9766, 0.0073, 0.8796], ["N", 0.6562, 0.0113, 0.9062], ["O", 0.461, 0.1133, 0.9134], ["Hf", 0.8394, 0.0364, 0.6558], ["O", 0.4814, 0.4755, 0.63], ["O", 0.9113, 0.4259, 0.7917], ["O", 0.4879, 0.0048, 0.9617], ["O", 0.7995, 0.4602, 0.7395], ["O", 0.3814, 0.2457, 0.7555], ["O", 0.9991, 0.4867, 0.959], ["In", 0.2698, 0.7397, 0.718], ["O", 0.8406, 0.3445, 0.851], ["Hf", 0.1849, 0.1897, 0.9338], ["In", 0.9855, 0.8287, 0.6538], ["O", 0.7298, 0.598, 0.7897], ["O", 0.0453, 0.2737, 0.8288], ["O", 0.3213, 0.4723, 0.8539], ["O", 0.9992, 0.9905, 0.9598], ["O", 0.9277, 0.7407, 0.7414], ["O", 0.3941, 0.6711, 0.7367], ["O", 0.7483, 0.9158, 0.7421], ["O", 0.269, 0.94, 0.8568], ["Hf", 0.4839, 0.3481, 0.6574], ["O", 0.3356, 0.2936, 0.9047], ["O", 0.4824, 0.6498, 0.9019], ["O", 0.5816, 0.1368, 0.8552], ["O", 0.8482, 0.65, 0.6314], ["N", 0.8071, 0.3098, 0.9068], ["O", 0.2976, 0.396, 0.7954], ["Hf", 0.3153, 0.9599, 0.9394], ["O", 0.2187, 0.3928, 0.7436], ["O", 0.1596, 0.9629, 0.6787], ["O", 0.9677, 0.9847, 0.6321], ["O", 0.164, 0.8333, 0.6318], ["O", 0.4958, 0.4915, 0.9611], ["O", 0.67, 0.4813, 0.6786], ["Hf", 0.1323, 0.7866, 0.8823], ["In", 0.5072, 0.9925, 0.8202], ["Hf", 0.2304, 0.2884, 0.8331], ["O", 0.8546, 0.8546, 0.911], ["Hf", 0.8229, 0.4712, 0.6538], ["O", 0.3266, 0.6839, 0.9618], ["In", 0.1737, 0.6432, 0.656], ["Hf", 0.4306, 0.6436, 0.8291], ["In", 0.8092, 0.9892, 0.9355], ["In", 0.3938, 0.062, 0.7607], ["Hf", 0.653, 0.1596, 0.6999]]}, "structure_after_r2scan": {"lattice_angstrom": [[9.567, 5.524, 0.0], [-9.567, 5.524, 0.0], [0.0, 0.0, 47.356]], "sites_fractional": [["Ga", 0.0019, 0.504, 0.5926], ["Ga", 0.1683, 0.836, 0.5922], ["Ga", 0.9961, 1.0, 0.5929], ["Ga", 0.1678, 0.3357, 0.5863], ["Ga", 0.3356, 0.6691, 0.5924], ["Ga", 0.3375, 0.1704, 0.5939], ["Ga", 0.5013, 0.5012, 0.5927], ["Ga", 0.6689, 0.8372, 0.5938], ["Ga", 0.4992, 0.0021, 0.5918], ["Ga", 0.6639, 0.3335, 0.5921], ["Ga", 0.8337, 0.6668, 0.5919], ["Ga", 0.8343, 0.167, 0.5941], ["N", 0.1681, 0.6689, 0.579], ["N", 0.3326, 0.0035, 0.5786], ["N", 0.1674, 0.1671, 0.5801], ["N", 0.3346, 0.5022, 0.5784], ["N", 0.5021, 0.8354, 0.579], ["N", 0.4991, 0.3339, 0.5783], ["N", 0.6675, 0.6697, 0.5796], ["N", 0.8333, 0.002, 0.5786], ["N", 0.6689, 0.1687, 0.5796], ["N", 0.8337, 0.4993, 0.5786], ["N", 0.0009, 0.8358, 0.579], ["N", 0.0004, 0.3361, 0.5792], ["Ga", 0.1669, 0.6672, 0.5378], ["Ga", 0.3333, 0.0005, 0.5378], ["Ga", 0.167, 0.1649, 0.5376], ["Ga", 0.3352, 0.5019, 0.537], ["Ga", 0.501, 0.834, 0.538], ["Ga", 0.4999, 0.3332, 0.5377], ["Ga", 0.667, 0.6677, 0.5382], ["Ga", 0.8328, 0.9999, 0.538], ["Ga", 0.6671, 0.167, 0.5382], ["Ga", 0.8331, 0.4998, 0.5377], ["Ga", 0.0001, 0.8335, 0.5379], ["Ga", 0.9981, 0.3335, 0.5373], ["N", 0.0, 0.5, 0.5241], ["N", 0.1667, 0.8333, 0.5241], ["N", 0.0, 0.0, 0.5241], ["N", 0.1667, 0.3333, 0.5241], ["N", 0.3333, 0.6667, 0.5241], ["N", 0.3333, 0.1667, 0.5241], ["N", 0.5, 0.5, 0.5241], ["N", 0.6667, 0.8333, 0.5241], ["N", 0.5, 0.0, 0.5241], ["N", 0.6667, 0.3333, 0.5241], ["N", 0.8333, 0.6667, 0.5241], ["N", 0.8333, 0.1667, 0.5241], ["Ga", 0.0, 0.5, 0.4828], ["Ga", 0.1667, 0.8333, 0.4828], ["Ga", 0.0, 0.0, 0.4828], ["Ga", 0.1667, 0.3333, 0.4828], ["Ga", 0.3333, 0.6667, 0.4828], ["Ga", 0.3333, 0.1667, 0.4828], ["Ga", 0.5, 0.5, 0.4828], ["Ga", 0.6667, 0.8333, 0.4828], ["Ga", 0.5, 0.0, 0.4828], ["Ga", 0.6667, 0.3333, 0.4828], ["Ga", 0.8333, 0.6667, 0.4828], ["Ga", 0.8333, 0.1667, 0.4828], ["N", 0.1667, 0.6667, 0.4693], ["N", 0.3333, 1.0, 0.4693], ["N", 0.1667, 0.1667, 0.4693], ["N", 0.3333, 0.5, 0.4693], ["N", 0.5, 0.8333, 0.4693], ["N", 0.5, 0.3333, 0.4693], ["N", 0.6667, 0.6667, 0.4693], ["N", 0.8333, 1.0, 0.4693], ["N", 0.6667, 0.1667, 0.4693], ["N", 0.8333, 0.5, 0.4693], ["N", 0.0, 0.8333, 0.4693], ["N", 1.0, 0.3333, 0.4693], ["Ga", 0.1667, 0.6667, 0.428], ["Ga", 0.3333, 1.0, 0.428], ["Ga", 0.1667, 0.1667, 0.428], ["Ga", 0.3333, 0.5, 0.428], ["Ga", 0.5, 0.8333, 0.428], ["Ga", 0.5, 0.3333, 0.428], ["Ga", 0.6667, 0.6667, 0.428], ["Ga", 0.8333, 1.0, 0.428], ["Ga", 0.6667, 0.1667, 0.428], ["Ga", 0.8333, 0.5, 0.428], ["Ga", 0.0, 0.8333, 0.428], ["Ga", 1.0, 0.3333, 0.428], ["N", 0.0, 0.5, 0.4144], ["N", 0.1667, 0.8333, 0.4144], ["N", 0.0, 0.0, 0.4144], ["N", 0.1667, 0.3333, 0.4144], ["N", 0.3333, 0.6667, 0.4144], ["N", 0.3333, 0.1667, 0.4144], ["N", 0.5, 0.5, 0.4144], ["N", 0.6667, 0.8333, 0.4144], ["N", 0.5, 0.0, 0.4144], ["N", 0.6667, 0.3333, 0.4144], ["N", 0.8333, 0.6667, 0.4144], ["N", 0.8333, 0.1667, 0.4144], ["Ga", 0.0, 0.5, 0.3731], ["Ga", 0.1667, 0.8333, 0.3731], ["Ga", 0.0, 0.0, 0.3731], ["Ga", 0.1667, 0.3333, 0.3731], ["Ga", 0.3333, 0.6667, 0.3731], ["Ga", 0.3333, 0.1667, 0.3731], ["Ga", 0.5, 0.5, 0.3731], ["Ga", 0.6667, 0.8333, 0.3731], ["Ga", 0.5, 0.0, 0.3731], ["Ga", 0.6667, 0.3333, 0.3731], ["Ga", 0.8333, 0.6667, 0.3731], ["Ga", 0.8333, 0.1667, 0.3731], ["N", 0.1667, 0.6667, 0.3596], ["N", 0.3333, 1.0, 0.3596], ["N", 0.1667, 0.1667, 0.3596], ["N", 0.3333, 0.5, 0.3596], ["N", 0.5, 0.8333, 0.3596], ["N", 0.5, 0.3333, 0.3596], ["N", 0.6667, 0.6667, 0.3596], ["N", 0.8333, 1.0, 0.3596], ["N", 0.6667, 0.1667, 0.3596], ["N", 0.8333, 0.5, 0.3596], ["N", 0.0, 0.8333, 0.3596], ["N", 1.0, 0.3333, 0.3596], ["H", 0.3333, 1.0, 0.3381], ["H", 0.1667, 0.1667, 0.3381], ["H", 0.3333, 0.5, 0.3381], ["H", 0.5, 0.8333, 0.3381], ["H", 0.6667, 0.6667, 0.3381], ["H", 0.6667, 0.1667, 0.3381], ["H", 0.8333, 0.5, 0.3381], ["H", 0.0, 0.8333, 0.3381], ["H", 1.0, 0.3333, 0.3381], ["Ga", 0.0011, 0.497, 0.9973], ["Ga", 0.1623, 0.8284, 0.0009], ["Ga", 0.0011, 0.0006, 1.0], ["Ga", 0.168, 0.3337, 0.9997], ["Ga", 0.3295, 0.6685, 0.9998], ["Ga", 0.3305, 0.1614, 0.9993], ["Ga", 0.498, 0.4976, 0.001], ["Ga", 0.6684, 0.834, 0.0001], ["Ga", 0.5015, 0.9983, 0.0012], ["Ga", 0.6664, 0.3297, 0.0013], ["Ga", 0.8317, 0.6643, 0.0016], ["Ga", 0.8332, 0.1659, 0.999], ["N", 0.1625, 0.664, 0.0137], ["N", 0.3318, 0.9965, 0.0134], ["N", 0.1678, 0.1663, 0.0133], ["N", 0.333, 0.501, 0.0133], ["N", 0.5014, 0.8329, 0.0139], ["N", 0.4971, 0.3294, 0.013], ["N", 0.6652, 0.6648, 0.0139], ["N", 0.8347, 0.9997, 0.0134], ["N", 0.6666, 0.1651, 0.0142], ["N", 0.8338, 0.4978, 0.0132], ["N", 0.9978, 0.8324, 0.0138], ["N", 0.0011, 0.3316, 0.0131], ["Ga", 0.1657, 0.6658, 0.0546], ["Ga", 0.3332, 0.9997, 0.0547], ["Ga", 0.1668, 0.1669, 0.0545], ["Ga", 0.3329, 0.5002, 0.0546], ["Ga", 0.5002, 0.8332, 0.0548], ["Ga", 0.4993, 0.3325, 0.0546], ["Ga", 0.6665, 0.6669, 0.055], ["Ga", 0.8336, 0.0004, 0.0545], ["Ga", 0.6671, 0.1664, 0.055], ["Ga", 0.8344, 0.4997, 0.0545], ["Ga", 0.9999, 0.8336, 0.055], ["Ga", 0.0001, 0.3334, 0.0541], ["N", 0.0, 0.5, 0.0684], ["N", 0.1667, 0.8333, 0.0684], ["N", 0.0, 0.0, 0.0684], ["N", 0.1667, 0.3333, 0.0684], ["N", 0.3333, 0.6667, 0.0684], ["N", 0.3333, 0.1667, 0.0684], ["N", 0.5, 0.5, 0.0684], ["N", 0.6667, 0.8333, 0.0684], ["N", 0.5, 0.0, 0.0684], ["N", 0.6667, 0.3333, 0.0684], ["N", 0.8333, 0.6667, 0.0684], ["N", 0.8333, 0.1667, 0.0684], ["Ga", 0.0, 0.5, 0.1097], ["Ga", 0.1667, 0.8333, 0.1097], ["Ga", 0.0, 0.0, 0.1097], ["Ga", 0.1667, 0.3333, 0.1097], ["Ga", 0.3333, 0.6667, 0.1097], ["Ga", 0.3333, 0.1667, 0.1097], ["Ga", 0.5, 0.5, 0.1097], ["Ga", 0.6667, 0.8333, 0.1097], ["Ga", 0.5, 0.0, 0.1097], ["Ga", 0.6667, 0.3333, 0.1097], ["Ga", 0.8333, 0.6667, 0.1097], ["Ga", 0.8333, 0.1667, 0.1097], ["N", 0.1667, 0.6667, 0.1232], ["N", 0.3333, 1.0, 0.1232], ["N", 0.1667, 0.1667, 0.1232], ["N", 0.3333, 0.5, 0.1232], ["N", 0.5, 0.8333, 0.1232], ["N", 0.5, 0.3333, 0.1232], ["N", 0.6667, 0.6667, 0.1232], ["N", 0.8333, 1.0, 0.1232], ["N", 0.6667, 0.1667, 0.1232], ["N", 0.8333, 0.5, 0.1232], ["N", 0.0, 0.8333, 0.1232], ["N", 1.0, 0.3333, 0.1232], ["Ga", 0.1667, 0.6667, 0.1645], ["Ga", 0.3333, 1.0, 0.1645], ["Ga", 0.1667, 0.1667, 0.1645], ["Ga", 0.3333, 0.5, 0.1645], ["Ga", 0.5, 0.8333, 0.1645], ["Ga", 0.5, 0.3333, 0.1645], ["Ga", 0.6667, 0.6667, 0.1645], ["Ga", 0.8333, 1.0, 0.1645], ["Ga", 0.6667, 0.1667, 0.1645], ["Ga", 0.8333, 0.5, 0.1645], ["Ga", 0.0, 0.8333, 0.1645], ["Ga", 1.0, 0.3333, 0.1645], ["N", 0.0, 0.5, 0.178], ["N", 0.1667, 0.8333, 0.178], ["N", 0.0, 0.0, 0.178], ["N", 0.1667, 0.3333, 0.178], ["N", 0.3333, 0.6667, 0.178], ["N", 0.3333, 0.1667, 0.178], ["N", 0.5, 0.5, 0.178], ["N", 0.6667, 0.8333, 0.178], ["N", 0.5, 0.0, 0.178], ["N", 0.6667, 0.3333, 0.178], ["N", 0.8333, 0.6667, 0.178], ["N", 0.8333, 0.1667, 0.178], ["Ga", 0.0, 0.5, 0.2194], ["Ga", 0.1667, 0.8333, 0.2194], ["Ga", 0.0, 0.0, 0.2194], ["Ga", 0.1667, 0.3333, 0.2194], ["Ga", 0.3333, 0.6667, 0.2194], ["Ga", 0.3333, 0.1667, 0.2194], ["Ga", 0.5, 0.5, 0.2194], ["Ga", 0.6667, 0.8333, 0.2194], ["Ga", 0.5, 0.0, 0.2194], ["Ga", 0.6667, 0.3333, 0.2194], ["Ga", 0.8333, 0.6667, 0.2194], ["Ga", 0.8333, 0.1667, 0.2194], ["N", 0.1667, 0.6667, 0.2329], ["N", 0.3333, 1.0, 0.2329], ["N", 0.1667, 0.1667, 0.2329], ["N", 0.3333, 0.5, 0.2329], ["N", 0.5, 0.8333, 0.2329], ["N", 0.5, 0.3333, 0.2329], ["N", 0.6667, 0.6667, 0.2329], ["N", 0.8333, 1.0, 0.2329], ["N", 0.6667, 0.1667, 0.2329], ["N", 0.8333, 0.5, 0.2329], ["N", 0.0, 0.8333, 0.2329], ["N", 1.0, 0.3333, 0.2329], ["H", 0.3333, 1.0, 0.2544], ["H", 0.1667, 0.1667, 0.2544], ["H", 0.3333, 0.5, 0.2544], ["H", 0.5, 0.8333, 0.2544], ["H", 0.6667, 0.6667, 0.2544], ["H", 0.6667, 0.1667, 0.2544], ["H", 0.8333, 0.5, 0.2544], ["H", 0.0, 0.8333, 0.2544], ["H", 1.0, 0.3333, 0.2544], ["O", 0.2483, 0.6154, 0.8114], ["In", 0.6611, 0.3503, 0.8319], ["O", 0.6364, 0.3112, 0.789], ["N", 0.0222, 0.1728, 0.9126], ["O", 0.3077, 0.1336, 0.9599], ["Hf", 0.8274, 0.7311, 0.8271], ["O", 0.3092, 0.8294, 0.9068], ["Hf", 0.6636, 0.1731, 0.9358], ["N", 0.3454, 0.8396, 0.6777], ["O", 0.1503, 0.8371, 0.9616], ["Hf", 0.7913, 0.276, 0.771], ["O", 0.4717, 0.3353, 0.8484], ["O", 0.4854, 0.839, 0.8469], ["N", 0.3583, 0.0085, 0.8017], ["Hf", 0.8967, 0.0998, 0.8105], ["Hf", 0.2219, 0.2567, 0.7674], ["In", 0.4995, 0.8513, 0.8912], ["N", 0.8166, 0.1623, 0.9597], ["O", 0.0295, 0.789, 0.8047], ["Hf", 0.2914, 0.5844, 0.7708], ["O", 0.2877, 0.9356, 0.7357], ["N", 0.7311, 0.1202, 0.8012], ["In", 0.6218, 0.4487, 0.7604], ["In", 0.0504, 0.482, 0.8294], ["O", 0.1723, 0.1352, 0.8033], ["O", 0.1582, 0.5583, 0.6948], ["Hf", 0.7754, 0.1746, 0.8742], ["In", 0.5123, 0.5059, 0.8795], ["Hf", 0.9793, 0.8214, 0.9382], ["O", 0.9973, 0.8565, 0.8549], ["In", 0.1169, 0.9395, 0.7206], ["O", 0.1792, 0.3273, 0.9604], ["In", 0.9688, 0.645, 0.7711], ["O", 0.193, 0.1315, 0.8567], ["Hf", 0.793, 0.6662, 0.7047], ["O", 0.3402, 0.6674, 0.6308], ["O", 0.3755, 0.3835, 0.6862], ["O", 0.6586, 0.3501, 0.6308], ["O", 0.6717, 0.0165, 0.6808], ["O", 0.1412, 0.6267, 0.7526], ["O", 0.952, 0.6411, 0.6833], ["O", 0.8665, 0.2562, 0.7309], ["O", 0.994, 0.2046, 0.7735], ["O", 0.8358, 0.8286, 0.6817], ["O", 0.6251, 0.6664, 0.8424], ["O", 0.4973, 0.7063, 0.7881], ["In", 0.6898, 0.767, 0.7667], ["In", 0.666, 0.4899, 0.9423], ["Hf", 0.866, 0.5059, 0.8842], ["O", 0.6801, 0.4955, 0.8994], ["In", 0.5066, 0.8454, 0.6534], ["O", 0.9615, 0.1246, 0.6907], ["In", 0.4834, 0.6657, 0.9451], ["O", 0.3513, 0.1738, 0.6331], ["Hf", 0.9323, 0.1121, 0.7317], ["O", 0.7927, 0.5531, 0.8472], ["O", 0.6114, 0.1651, 0.7412], ["O", 0.477, 0.9949, 0.63], ["O", 0.5009, 0.1731, 0.6808], ["O", 0.0725, 0.616, 0.8642], ["O", 0.6703, 0.829, 0.961], ["O", 0.1642, 0.9713, 0.9122], ["Hf", 0.1804, 0.9714, 0.8223], ["In", 0.993, 0.3321, 0.9369], ["O", 0.8577, 0.0672, 0.854], ["O", 0.8597, 0.1693, 0.6317], ["In", 0.417, 0.5224, 0.7163], ["O", 0.8305, 0.6653, 0.9617], ["O", 0.8153, 0.3459, 0.6832], ["O", 0.9776, 0.6828, 0.9081], ["O", 0.6575, 0.3224, 0.9617], ["Hf", 0.3437, 0.0128, 0.6581], ["O", 0.0018, 0.511, 0.6319], ["In", 0.9715, 0.4698, 0.7146], ["O", 0.11, 0.101, 0.7393], ["In", 0.3907, 0.1638, 0.878], ["O", 0.6761, 0.8608, 0.6328], ["N", 0.6232, 0.6026, 0.7338], ["O", 0.8258, 0.8945, 0.8044], ["In", 0.9936, 0.0247, 0.8799], ["N", 0.6727, 0.0275, 0.9059], ["O", 0.4736, 0.1266, 0.914], ["Hf", 0.8461, 0.0269, 0.6579], ["O", 0.4831, 0.482, 0.6301], ["O", 0.9343, 0.4515, 0.7922], ["O", 0.4983, 0.0143, 0.9618], ["O", 0.8214, 0.4716, 0.7432], ["O", 0.4063, 0.2766, 0.7558], ["O", 0.0066, 0.4937, 0.9594], ["In", 0.2838, 0.7578, 0.7181], ["O", 0.8554, 0.3625, 0.8513], ["Hf", 0.2041, 0.2055, 0.9334], ["In", 0.9934, 0.8335, 0.6532], ["O", 0.756, 0.6256, 0.7886], ["O", 0.0651, 0.2953, 0.8301], ["O", 0.3395, 0.4939, 0.8546], ["O", 0.0042, 0.9955, 0.9605], ["O", 0.9452, 0.7616, 0.736], ["O", 0.412, 0.6928, 0.736], ["O", 0.7754, 0.9395, 0.742], ["O", 0.2854, 0.9567, 0.8571], ["Hf", 0.4875, 0.3583, 0.6579], ["O", 0.3571, 0.3123, 0.9049], ["O", 0.5002, 0.6671, 0.902], ["O", 0.594, 0.1567, 0.8559], ["O", 0.8497, 0.6574, 0.6303], ["N", 0.821, 0.3241, 0.9067], ["O", 0.3178, 0.4215, 0.7967], ["Hf", 0.3269, 0.971, 0.9395], ["O", 0.2386, 0.4185, 0.7445], ["O", 0.1639, 0.969, 0.679], ["O", 0.9781, 0.9902, 0.6316], ["O", 0.1706, 0.84, 0.6316], ["O", 0.5037, 0.5005, 0.9612], ["O", 0.6741, 0.4986, 0.6783], ["Hf", 0.148, 0.804, 0.8824], ["In", 0.5278, 0.0126, 0.8207], ["Hf", 0.2499, 0.3097, 0.8341], ["O", 0.8688, 0.8673, 0.9106], ["Hf", 0.8244, 0.484, 0.653], ["O", 0.3325, 0.6895, 0.9619], ["In", 0.1785, 0.6566, 0.6555], ["Hf", 0.448, 0.6624, 0.8289], ["In", 0.8217, 0.9997, 0.9356], ["In", 0.4242, 0.0957, 0.7625], ["Hf", 0.6639, 0.1715, 0.6997]]}, "definitions": "The barrier for holes is the channel's valence edge less the insulator's, and that for electrons is the insulator's conduction edge less the channel's. By our own rule, the glass's valence edge passes over one filled level for every 20 anions, which in oxides usually puts it 0.2 to 0.7 eV under the highest, and with nitrogen can put it further. Its conduction edge passes over up to as many empty levels that are spread over fewer than ten atoms.", "run_times": ["r²SCAN and HSE06 on the channel's crystal (4 atoms): 11 s on 16 vCPUs (Intel Xeon).", "melt, quench and vibrations of the glass with PET-MAD, 6 runs (112 atoms): 1,562 to 2,369 s each on 4 vCPUs (AMD EPYC, Intel Xeon).", "r²SCAN relaxation of the glass in the DFT code, 6 runs (112 atoms): 341 to 787 s each on 16 vCPUs (Intel Xeon).", "levels of the glass in the DFT code, once with HSE06 and twice with dielectric-dependent PBE0, 6 runs (112 atoms): 690 to 1,390 s each on 16 vCPUs (Intel Xeon).", "melt and quench of the insulator on the channel with PET-MAD, 10 runs (294 atoms): 1,203 to 3,436 s each on 16 vCPUs (AMD EPYC).", "r²SCAN relaxation of the stack in the DFT code, 10 runs (384 atoms): 500 to 1,212 s each on 16 vCPUs (Intel Xeon)."]}